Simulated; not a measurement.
{"material": "amorphous Si₇₃Mg₂₇ oxynitride with 23% N", "family": "silicate glasses and oxynitrides", "design": {"base": "Si", "second": "Mg", "second_percent": 27, "third": null, "third_percent": 0, "fourth": null, "fourth_percent": 0, "nitrogen": 23}, "nominal_atomic_percent": {"Mg": 10.58, "N": 13.99, "O": 46.82, "Si": 28.61}, "method": "The learned potential PET-MAD-S 1.6 cooled 6 melts of about 100 atoms (starting temperature 3800 to 4200 K) at 83 to 92 K/ps, with its pressure corrected to DFT's, to 45% of their starting temperature, and then to 300 K in a few ps. r²SCAN+rVV10 then relaxed each glass's atoms and volume at 0 K. Springs kept the hot anions from pairing. So fast a quench leaves more disorder than a real glass has, and the composition may really crystallise or unmix. VASP then calculated the cells in r²SCAN+rVV10 at one k-point, without spin. A cell counts as relaxed if no force is over 0.15 eV/Å. A learned potential proposes how the ions follow a strain or a field, and directions in which it slides are pinned. That can leave one cell's modulus a fifth too high. The moduli are Voigt's averages, an upper bound. Neighbours are counted within 1.32 times the cation's usual distance to its three nearest anions, and their means are over the cations. The mean bond length averages each kind of bond's median. The formation energy is from the elements' crystals and molecules, whose runs had their own cutoff and k-meshes, with no correction. The electrons' responses are plain r²SCAN's. The spectrum is of independent electrons on a finer mesh, with the empty bands raised by HSE06's shift. Tauc's line is fitted where α is 30,000 to 200,000 per cm, and no gap is given where it ends well below the cells' lowest transitions. The index is at 633 nm, from ε∞ in a finite field, with that spectrum's dispersion.", "check_against_measurements": {"summary": "Against measurements on dense films and bulk glasses of oxides and oxynitrides, this method's mean error, and its root-mean-square error in a change, were: density 1% low and 5% (45 cases); Young's modulus 18% low and 21% (29 cases); index 1% high and 3% (34 cases); dielectric constant κ 3% low and 37% (76 cases); Tauc gap 13% low and 23% (31 cases, and 1 with no value). Over amorphous materials of all sorts, they were 1% high and 2% for 50 bond lengths, and 1% high and 13% for 53 coordination numbers. No formation energy or thermal conductivity was compared.", "properties": {"density": {"bar": "met", "least_change_taken_as_resolved": "12%"}, "Young's modulus": {"bar": "missed, with an error in a change of 21% (23% among films), against a bar of 11% and 64% for predicting no change", "least_change_taken_as_resolved": "26%"}, "refractive index": {"bar": "missed, with an error in a change of 4.1% among films, against a bar of 3.5% and 19% for predicting no change", "least_change_taken_as_resolved": "7%"}, "dielectric constant κ": {"bar": "missed, with an error in a change of 37% (45% among films), against a bar of 15% and 90% for predicting no change", "least_change_taken_as_resolved": "45%"}, "Tauc gap": {"bar": "missed, with an error in a change of 23%, against a bar of 9% and 39% for predicting no change", "least_change_taken_as_resolved": "26%"}, "mean bond length": {"bar": "missed, with an error in a change of 2.7% among films, against a bar of 2% and 22% for predicting no change", "least_change_taken_as_resolved": "4%"}, "mean coordination number": {"bar": "missed, with an error in a change of 13% (15% among films), against a bar of 10% and 69% for predicting no change", "least_change_taken_as_resolved": "17%"}}}, "density_g_per_cm3": {"mean": 2.677, "standard_error": 0.034, "cells": 6}, "youngs_modulus_gpa": {"mean": 111.274, "standard_error": 4.561, "cells": 6}, "refractive_index": {"mean": 1.647, "standard_error": 0.01, "cells": 4}, "static_dielectric_constant": {"mean": 6.454, "standard_error": 0.155, "cells": 4}, "tauc_gap_ev": {"mean": 5.528, "standard_error": 0.107, "cells": 4}, "mean_coordination": {"mean": 4.153, "standard_error": 0.025, "cells": 6}, "mean_bond_length_angstrom": {"mean": 1.781, "standard_error": 0.005, "cells": 6}, "formation_energy_ev_per_atom": {"mean": -2.481, "standard_error": 0.007, "cells": 6}, "reuss_lower_bound_on_youngs_modulus_gpa": 102.319, "neighbours": {"Mg": {"N": {"number": 1.109, "median_distance_angstrom": 2.111}, "O": {"number": 3.453, "median_distance_angstrom": 2.05}}, "N": {"Mg": {"number": 0.845, "median_distance_angstrom": 2.111}, "Si": {"number": 2.417, "median_distance_angstrom": 1.717}}, "O": {"Mg": {"number": 0.784, "median_distance_angstrom": 2.05}, "Si": {"number": 1.72, "median_distance_angstrom": 1.636}}, "Si": {"N": {"number": 1.18, "median_distance_angstrom": 1.717}, "O": {"number": 2.82, "median_distance_angstrom": 1.636}}}, "spectrum": {"note": "Near and below the gap it includes the defect states that so fast a quench leaves.", "photon_energy_ev": [4.5, 5.0, 5.5, 6.0, 6.5, 7.0, 7.5, 8.0, 8.5], "epsilon_2": [0.004, 0.013, 0.048, 0.101, 0.203, 0.346, 0.573, 0.924, 1.197]}, "notes_on_the_results": {"remarks": ["HSE06's highest filled and lowest empty levels at Γ, which may be a defect's, lie 4.08, 4.86, 4.74, 4.50 eV apart in the cells. It puts the six levels on each side of the gap 0.98 eV further apart, on average, than r²SCAN does.", "Tauc's line is fitted to the cells' mean r²SCAN spectrum of independent electrons, raised by that much, where α is 30,000 to 200,000 cm⁻¹. α first reaches 10,000 cm⁻¹ at 5.70 eV and 100,000 cm⁻¹ at 7.35 eV.", "The cells' own indices are 1.663, 1.619, 1.648, 1.656, and those cells' mean density is 2.647 g/cm³."]}, "run_times": ["melt and quench on the learned potential PET-MAD-S 1.6 (with VASP's single points, to correct its pressure), 6 runs (99 to 102 atoms): 2,831 to 7,971 s each on 4 vCPUs (AMD EPYC, Intel Xeon).", "r²SCAN+rVV10 relaxation in VASP, 6 runs (99 to 102 atoms): 210 to 701 s each on 16 vCPUs (AMD EPYC, Intel Xeon).", "r²SCAN response to a field in VASP, 4 runs (99 to 102 atoms): 970 to 1,853 s each on 16 vCPUs (AMD EPYC).", "r²SCAN+rVV10 force constants in VASP, 4 runs (99 to 102 atoms): 534 to 832 s each on 16 vCPUs (AMD EPYC).", "r²SCAN+rVV10 elastic constants in VASP, 6 runs (99 to 102 atoms): 567 to 904 s each on 16 vCPUs (AMD EPYC, Intel Xeon).", "HSE06 levels in VASP, 4 runs (99 to 102 atoms): 84 to 164 s each on 16 vCPUs (AMD EPYC, Intel Xeon).", "r²SCAN optical spectrum in VASP, 4 runs (99 to 102 atoms): 337 to 679 s each on 16 vCPUs (AMD EPYC, Intel Xeon).", "r²SCAN response to a field in VASP (again, by damped steps, as the Born charges had missed their sum rule) (100 atoms): 1,496 s on 16 vCPUs (AMD EPYC)."]}